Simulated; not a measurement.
{"material": "amorphous SiO₂/largely crystalline HfO₂ with an oxide layer of Be, at 3.6×10¹⁴ cations/cm²", "family": "thinner and thicker dipole layers between amorphous silica and largely crystalline hafnia", "design": {"dopant": "Be", "codopant": null, "share": 50, "cations": 4}, "added_cations_1e14_per_cm2": {"Be": 3.63}, "method": "Learned potentials made this structure. NEP89 quenched the two films, and PET-MAD relaxed them, and then, with every mass set to 25 u, melted the middle of the stack at 5000 K, held it at 3200 K for 4.5 ps, cooled it to 1400 K in 9 ps and then to 100 K, and relaxed it. r²SCAN at 500 eV (PAW, Γ point, dipole correction) then relaxed it for up to 12 steps, towards 0.12 eV/Å. Atoms tagged 0 stayed where the potentials put them, and those tagged 2 moved as one body. The undoped stacks' and crystalline oxides' values were calculated beforehand in the DFT code, with the same PAW files. A threshold shift is the vacuum step of a blank, which is the same stack with a layer of HfO₂, less this stack's. The blank's layer has as many cations as this one. What HSE06 adds to the blank is taken from a blank with eight. No cell was tested for whether bonds still join the silica to the hafnia.", "check_against_measurements": "At this dose the method failed its check. With La, Al and Y, mean shifts from the blank were 0.165 V off, where predicting no shift gives 0.166, though the three came out in the measured order. From the stack with no layer, which wasn't the check's zero, they were 0.05 V off. The measured values were interpolated or scaled from other doses, and the other elements and quantities are unchecked at this one. No measured shift was compared for Be.", "limits": "There is no silicon channel, gate metal or fixed charge, and the layer was put at the interface by hand. The potentials have no explicit long-range electrostatics. PET-MAD's energies favour large dipoles more than r²SCAN's do, so it probably exaggerates differences between layers. The slab's free faces can set its gap. The melt's height is fixed by an assumed volume for each oxide, which the added thickness mostly repeats.", "note": "This is one small glass. Its step scatters from glass to glass by 0.6 to 1.2 V, depending on the layer, so only the mean of many is a prediction. A state's shares are as the DFT code divides it among the atoms, and another division would give other shares.", "zero_of_the_shifts": "The blank only adds HfO₂ to HfO₂, which should shift nothing, yet its vacuum step lies 0.21 ± 0.05 V from that of the stack with no layer, for an unknown cause. So the zero of these shifts is unsure by about that much, and those from the blank were mostly more negative than the measured ones.", "threshold_shift_of_all_cells_V": {"mean": 0.007, "standard_error": 0.064, "cells": 128, "mean_from_the_stack_with_no_layer": 0.22}, "r2SCAN": {"vacuum_step_hafnia_less_silica_eV": -1.067, "slab_gap_eV": 4.418, "highest_filled_state_shares": {"O": 0.94, "Si": 0.0, "Hf": 0.05, "Be": 0.01}, "lowest_empty_state_shares": {"O": 0.39, "Si": 0.0, "Hf": 0.6, "Be": 0.0}, "threshold_shift_V": -0.396, "largest_force_left_eV_per_angstrom": 0.11, "dopants": {"Be": {"effective_coordination_number": 3.16, "oxygen_bond_angstrom": 1.595, "share_of_its_oxygens_on_Si": 0.36, "share_of_its_oxygens_on_Hf": 0.73}}, "Si_O_Si_bridges": 43, "oxygens_on_one_Si": 10, "O_O_bonds": 0}, "structure_from_the_learned_potentials": {"cell_angstrom": [10.5, 10.5, 27.0], "elements": "O Si O Si O O Si Si O Si O Si O O O O Si O O O O Si Si O O O Si O O O O O Si O O O O Si O O O O Si O O Si Si Si O O O Si O O Si O O O O O O Si Si O O O O O Si Si Si Si O O O O O Hf O Hf O Hf O O O O Hf O O O Hf O O O Hf Hf O O O O O Hf O O O Hf O O O O O Hf Hf Hf Hf Hf Hf O O Hf O O O O Hf Hf O Hf O O Hf O Hf O O O O Hf Hf Hf O O O O O Be O Be O O Be Be", "tags": "11000111100000111010100001100110101010001001010000001100100111111111110012121112111122121221121111122122122212211212212221221212222211112212121111111111", "positions_angstrom": [[1.372, 8.718, 13.758], [6.47, 2.716, 11.08], [5.775, 4.204, 5.529], [0.482, 7.724, 6.172], [7.397, 4.171, 7.539], [2.8, 3.485, 9.885], [5.54, 10.449, 10.689], [7.424, 6.885, 14.272], [5.317, 3.801, 10.887], [7.151, 4.893, 6.092], [1.87, 5.605, 8.408], [2.647, 4.184, 8.418], [4.549, 8.046, 6.43], [10.038, 4.964, 7.404], [7.179, 2.64, 9.642], [6.057, 6.58, 11.124], [5.048, 6.667, 9.855], [0.224, 9.252, 5.628], [7.771, 8.114, 10.176], [6.677, 8.81, 7.543], [5.826, 1.313, 11.5], [1.114, 0.074, 6.08], [10.056, 5.0, 5.772], [2.691, 8.866, 8.333], [0.391, 0.531, 7.449], [0.731, 4.732, 12.087], [1.974, 4.696, 13.126], [0.072, 7.45, 7.748], [1.223, 1.496, 5.299], [10.257, 5.964, 9.922], [10.396, 9.722, 11.621], [8.544, 4.627, 5.268], [3.212, 9.088, 9.858], [0.797, 4.043, 5.292], [7.52, 7.881, 12.975], [3.434, 2.932, 5.583], [6.626, 10.319, 9.493], [5.918, 7.465, 7.061], [4.088, 4.281, 7.682], [10.306, 6.548, 5.29], [8.953, 6.836, 14.797], [8.363, 1.619, 7.634], [0.286, 5.98, 8.428], [1.793, 3.453, 14.153], [2.669, 10.062, 6.134], [6.841, 7.961, 11.539], [9.507, 0.617, 8.256], [7.537, 9.067, 8.889], [5.611, 6.534, 8.353], [2.092, 7.518, 6.12], [8.942, 9.605, 8.361], [4.738, 3.371, 6.486], [9.24, 1.343, 12.542], [9.842, 1.096, 9.809], [7.131, 2.637, 8.023], [1.788, 3.089, 7.546], [8.695, 5.45, 11.932], [5.706, 2.26, 7.256], [6.842, 6.506, 6.124], [7.384, 3.241, 12.337], [3.963, 10.499, 10.206], [10.258, 0.824, 11.347], [3.806, 4.273, 10.871], [3.809, 5.722, 10.166], [3.349, 4.4, 12.383], [4.502, 8.152, 9.879], [6.586, 7.517, 15.551], [2.158, 8.668, 11.024], [0.982, 8.66, 12.163], [10.149, 5.824, 11.516], [1.808, 2.898, 5.908], [3.081, 8.616, 6.768], [8.95, 7.964, 17.631], [2.003, 8.966, 21.728], [10.373, 10.186, 16.351], [5.503, 8.964, 21.724], [5.498, 0.041, 18.051], [0.411, 7.005, 14.731], [9.14, 5.517, 18.079], [3.754, 2.567, 21.29], [2.03, 0.296, 17.864], [3.899, 1.323, 17.56], [7.399, 10.055, 16.354], [3.576, 8.198, 16.413], [3.756, 4.036, 19.899], [7.256, 4.035, 19.908], [5.546, 3.891, 16.505], [2.012, 6.523, 21.672], [0.246, 5.232, 15.823], [0.253, 4.039, 19.912], [7.253, 2.562, 21.295], [4.038, 5.327, 16.001], [4.016, 0.07, 15.981], [9.003, 6.522, 21.679], [3.916, 6.596, 17.567], [0.093, 1.24, 17.595], [0.189, 7.205, 12.245], [5.671, 7.846, 17.9], [6.747, 2.422, 15.829], [2.007, 3.715, 21.72], [7.258, 1.31, 19.708], [5.523, 9.187, 16.435], [3.762, 6.564, 19.714], [0.246, 1.313, 19.714], [2.239, 5.377, 17.953], [5.506, 5.154, 20.196], [0.251, 9.285, 19.914], [7.256, 6.563, 19.717], [1.002, 7.853, 16.335], [3.752, 9.284, 19.907], [9.002, 3.714, 21.728], [9.185, 4.031, 16.24], [2.128, 4.387, 16.151], [3.755, 7.816, 21.301], [1.968, 9.603, 15.924], [0.253, 7.818, 21.308], [9.004, 5.155, 20.204], [1.629, 0.682, 14.77], [5.505, 1.271, 21.66], [7.254, 7.815, 21.304], [3.752, 1.31, 19.708], [8.911, 0.127, 18.189], [7.256, 9.282, 19.91], [5.505, 6.52, 21.674], [0.574, 1.919, 13.819], [0.252, 2.567, 21.298], [3.568, 2.914, 16.433], [5.504, 10.398, 20.191], [0.256, 6.565, 19.722], [9.002, 8.966, 21.732], [2.002, 10.402, 20.197], [5.501, 3.712, 21.721], [7.338, 6.651, 17.529], [7.38, 4.96, 16.349], [0.756, 2.876, 16.643], [5.545, 2.571, 18.02], [2.002, 1.275, 21.665], [9.002, 10.402, 20.198], [7.209, 1.326, 17.472], [2.007, 5.155, 20.198], [8.905, 2.539, 17.542], [9.0, 1.272, 21.671], [6.821, 5.479, 13.784], [5.558, 5.332, 18.073], [1.094, 1.548, 11.923], [8.449, 2.484, 13.204], [2.059, 5.915, 14.161], [7.527, 4.824, 12.635], [5.87, 9.25, 11.725], [9.304, 2.988, 14.432], [8.949, 9.501, 17.018], [9.958, 6.882, 18.211]]}, "structure_after_r2SCAN": {"cell_angstrom": [10.5, 10.5, 27.0], "elements": "O Si O Si O O Si Si O Si O Si O O O O Si O O O O Si Si O O O Si O O O O O Si O O O O Si O O O O Si O O Si Si Si O O O Si O O Si O O O O O O Si Si O O O O O Si Si Si Si O O O O O Hf O Hf O Hf O O O O Hf O O O Hf O O O Hf Hf O O O O O Hf O O O Hf O O O O O Hf Hf Hf Hf Hf Hf O O Hf O O O O Hf Hf O Hf O O Hf O Hf O O O O Hf Hf Hf O O O O O Be O Be O O Be Be", "tags": "11000111100000111010100001100110101010001001010000001100100111111111110012121112111122121221121111122122122212211212212221221212222211112212121111111111", "positions_angstrom": [[1.331, 8.662, 13.717], [6.449, 2.671, 11.05], [5.775, 4.204, 5.529], [0.482, 7.724, 6.172], [7.397, 4.171, 7.539], [2.818, 3.462, 9.869], [5.512, 10.41, 10.696], [7.383, 6.765, 14.164], [5.352, 3.8, 10.803], [7.151, 4.893, 6.092], [1.87, 5.605, 8.408], [2.647, 4.184, 8.418], [4.549, 8.046, 6.43], [10.038, 4.964, 7.404], [7.194, 2.596, 9.634], [6.063, 6.566, 11.095], [5.039, 6.655, 9.848], [0.224, 9.252, 5.628], [7.778, 8.103, 10.159], [6.677, 8.81, 7.543], [5.767, 1.293, 11.476], [1.114, 0.074, 6.08], [10.056, 5.0, 5.772], [2.691, 8.866, 8.333], [0.391, 0.531, 7.449], [0.833, 4.696, 11.888], [1.995, 4.655, 13.014], [0.072, 7.45, 7.748], [1.223, 1.496, 5.299], [10.176, 5.976, 9.884], [10.348, 9.634, 11.564], [8.544, 4.627, 5.268], [3.191, 9.059, 9.864], [0.797, 4.043, 5.292], [7.576, 7.81, 12.917], [3.434, 2.932, 5.583], [6.606, 10.296, 9.504], [5.918, 7.465, 7.061], [4.088, 4.281, 7.682], [10.306, 6.548, 5.29], [8.88, 6.647, 14.755], [8.363, 1.619, 7.634], [0.286, 5.98, 8.428], [1.746, 3.404, 14.012], [2.669, 10.062, 6.134], [6.848, 7.937, 11.51], [9.507, 0.617, 8.256], [7.537, 9.067, 8.889], [5.611, 6.534, 8.353], [2.092, 7.518, 6.12], [8.942, 9.605, 8.361], [4.738, 3.371, 6.486], [9.193, 1.237, 12.502], [9.841, 1.085, 9.799], [7.131, 2.637, 8.023], [1.788, 3.089, 7.546], [8.757, 5.302, 11.953], [5.706, 2.26, 7.256], [6.842, 6.506, 6.124], [7.362, 3.154, 12.305], [3.934, 10.464, 10.229], [10.23, 0.744, 11.326], [3.834, 4.25, 10.841], [3.8, 5.711, 10.16], [3.415, 4.334, 12.366], [4.488, 8.136, 9.888], [6.509, 7.388, 15.403], [2.133, 8.605, 11.014], [0.937, 8.59, 12.128], [10.164, 5.751, 11.466], [1.808, 2.898, 5.908], [3.081, 8.616, 6.768], [8.862, 7.849, 17.46], [1.931, 8.832, 21.525], [10.267, 10.048, 16.119], [5.431, 8.83, 21.521], [5.426, -0.092, 17.852], [0.342, 6.885, 14.664], [9.101, 5.399, 17.866], [3.682, 2.433, 21.087], [1.954, 0.144, 17.68], [3.825, 1.172, 17.366], [7.326, 9.906, 16.166], [3.506, 8.061, 16.217], [3.684, 3.902, 19.696], [7.183, 3.901, 19.705], [5.472, 3.741, 16.313], [1.94, 6.389, 21.469], [0.232, 5.106, 15.655], [0.181, 3.905, 19.708], [7.18, 2.428, 21.091], [3.954, 5.19, 15.815], [3.95, -0.069, 15.79], [8.93, 6.388, 21.476], [3.849, 6.465, 17.376], [0.022, 1.081, 17.386], [0.142, 7.142, 12.215], [5.583, 7.717, 17.719], [6.68, 2.273, 15.619], [1.935, 3.581, 21.517], [7.185, 1.176, 19.505], [5.442, 9.058, 16.246], [3.689, 6.43, 19.51], [0.174, 1.179, 19.51], [2.171, 5.239, 17.79], [5.434, 5.019, 19.993], [0.179, 9.151, 19.711], [7.184, 6.429, 19.514], [0.918, 7.715, 16.285], [3.68, 9.15, 19.704], [8.929, 3.58, 21.525], [9.137, 3.961, 16.145], [2.079, 4.232, 16.032], [3.682, 7.681, 21.097], [1.908, 9.459, 15.744], [0.181, 7.684, 21.104], [8.931, 5.02, 20.0], [1.599, 0.652, 14.739], [5.432, 1.136, 21.457], [7.181, 7.681, 21.101], [3.68, 1.175, 19.505], [8.842, -0.008, 17.985], [7.183, 9.148, 19.706], [5.433, 6.386, 21.47], [0.527, 1.857, 13.782], [0.18, 2.432, 21.095], [3.505, 2.765, 16.259], [5.432, 10.264, 19.988], [0.183, 6.431, 19.519], [8.929, 8.832, 21.529], [1.93, 10.268, 19.994], [5.429, 3.578, 21.517], [7.259, 6.537, 17.35], [7.298, 4.82, 16.193], [0.692, 2.743, 16.478], [5.487, 2.429, 17.817], [1.929, 1.14, 21.461], [8.93, 10.268, 19.994], [7.144, 1.189, 17.265], [1.934, 5.021, 19.995], [8.84, 2.4, 17.35], [8.927, 1.137, 21.468], [6.729, 5.406, 13.632], [5.473, 5.197, 17.874], [1.072, 1.438, 11.906], [8.403, 2.373, 13.167], [2.014, 5.908, 13.993], [7.532, 4.716, 12.58], [5.879, 9.224, 11.739], [9.258, 2.936, 14.335], [8.857, 9.372, 16.814], [9.922, 6.784, 17.998]]}, "run_times": ["melt and quench of 2 cells with the learned potential PET-MAD, 64 runs (152 atoms): 2,042 to 4,110 s each on 4 vCPUs (AMD EPYC, Intel Xeon).", "r²SCAN relaxation, 128 runs (152 atoms): 95 to 919 s each on 16 vCPUs (AMD EPYC, Intel Xeon).", "HSE06 single point, 4 runs (152 atoms): 384 to 696 s each on 16 vCPUs (AMD EPYC, Intel Xeon)."]}